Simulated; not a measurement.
{"formula": "Am8Sb3O8", "space_group": "C2/m", "property": "magnetic ground state among collinear orders", "method": {"name": "r²SCAN", "program": "dft", "known_error": "On compounds of Ce, Yb and the actinides in our tests, it told rightly whether a magnet has a net moment or is an antiferromagnet in 29 of 41, and gave moments to 30 of 43 that have no magnetic order."}, "notes": ["The moments are spins alone, and a site's is that within a sphere whose radius is about 0.4 of its atom's shortest bond.", "A label such as Am1 counts that element's sites, in the structure's order.", "The values with spin–orbit coupling rest on a further run, with no atom moved and the spins started along c. All the others leave it out.", "The polarisation is averaged over about 0.1 eV.", "Nearly all the compounds of Am from which the hull is built are copies of like elements' compounds, so a missing competing phase is likelier than usual.", "A partly filled 5f shell has several states in r²SCAN, and a calculation can end in one that is up to 0.1 eV per atom above the lowest, with another gap and another ranking of the magnetic orders. In our tests, r²SCAN's volumes for metals with moments on americium ran from 4 to 15% too large. In our tests against measurement, r²SCAN bound trivalent americium too weakly, by about 0.8 eV for each Am atom, and tetravalent by 0.4. So it can make americium divalent where it really isn't.", "The moments on americium are the spins alone, without the orbital moment. In trivalent americium, the usual kind, the orbital moment cancels the spin, so americium may really have no moment.", "DFT can miss strong correlation in the 5f bands of americium, so the real states at the Fermi level may be quite different.", "Without a U, r²SCAN can turn an insulating oxide or halide with moments into a metal.", "r²SCAN can give a metal moments that are too large, or that the real one lacks, and can choose the wrong order."], "caution": "Some of these results are doubtful; see the notes after them.", "values": {"magnetic_order": "ferromagnetic", "kind_of_order_is_decided_in_this_method": true, "net_moment_μB_per_formula_unit": 48.41, "magnetisation_T": 1.46, "site_moments_μB": {"Am1": 5.37, "Am2": 5.46, "Am3": 5.49, "Am4": 5.52, "Sb1": -0.32, "Sb2": -0.24, "O1": -0.12, "O2": -0.12, "O3": -0.12, "O4": -0.11}, "spin_polarisation_at_fermi_level_percent": 92, "with_spin_orbit": {"sizes_of_spin_moments_μB": {"Am": {"from": 5.17, "to": 5.3}, "Sb": 0.26}, "net_spin_moment_μB_per_formula_unit": 46.85}, "without_it_on_the_same_k_points": {"sizes_of_spin_moments_μB": {"Am": {"from": 5.36, "to": 5.52}, "Sb": 0.29}, "net_spin_moment_μB_per_formula_unit": 48.22}, "list_of_orders": [{"order": "parallel spins", "energy_meV_per_magnetic_atom": 0}, {"order": "spins opposed in none of the Am3–Am3 pairs at 3.60 Å, all of the Am2–Am2 pairs at 3.66 Å, none of the Am1–Am3 pairs at 3.75 Å and none of the Am3–Am4 pairs at 3.89 Å", "energy_meV_per_magnetic_atom": 11.7}, {"order": "spins opposed in all of the Am3–Am3 pairs at 3.60 Å, none of the Am2–Am2 pairs at 3.66 Å, none of the Am1–Am3 pairs at 3.75 Å and none of the Am3–Am4 pairs at 3.89 Å", "energy_meV_per_magnetic_atom": 17.6}]}, "structure": {"cell": {"a": 13.765, "b": 3.858, "c": 15.274, "beta": 108.23}, "sites": [["Am", "4i", 0.1212, 0, 0.6514], ["Am", "4i", 0.2842, 0, 0.9121], ["Am", "4i", 0.3552, 0, 0.5728], ["Am", "4i", 0.4555, 0, 0.1748], ["Sb", "2a", 0, 0, 0], ["Sb", "4i", 0.1734, 0, 0.2634], ["O", "4i", 0.1202, 0, 0.7978], ["O", "4i", 0.1675, 0, 0.5158], ["O", "4i", 0.2965, 0, 0.0666], ["O", "4i", 0.4722, 0, 0.3553]], "relaxed_in": "r²SCAN", "starting_structure": "a guess, made by putting other elements into another crystal's structure, with its cell estimated from like compounds, by learned potentials and a fit to DFT's volumes"}, "ground_state": {"method": "r²SCAN", "program": "dft", "energy_above_hull_meV_per_atom": 5}, "notes_on_the_results": {"notes": ["By their coarse meshes of k-points, the list's energies can be several meV off.", "This is the lowest state found from 42 collinear starts. The list's distances and energies, per Am, are from rougher runs with fewer k-points, on the structure relaxed from parallel spins. With the two compared states relaxed and with the full k-points, the best other state lies 8.4 meV per Am higher. The list leaves out further states, from +27 up."]}}